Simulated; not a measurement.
{"formula": "Mg8Ag6Sn", "space_group": "R-3", "property": "Bader charges", "method": {"name": "r²SCAN, with Bader's analysis of the density", "program": "our DFT code", "known_error": "In our tests on over 100 crystals, our DFT code's and VASP's mean charges of an element differed by 0.01 e in the median, and by about 0.3 e at most, in perchlorates, where our DFT code's match a calculation with all the electrons."}, "notes": ["A Bader charge is not an oxidation state: in a salt it's usually smaller, and in an alloy it also counts how the atoms share the space.", "Our own script averages the atoms' charges, and gives any maximum of the density on a bond between two like atoms of a non-metal or metalloid to those atoms.", "Electrons between the atoms, as in an electride, count as an atom's unless the density has a maximum there.", "The values leave out spin–orbit coupling."], "structure": {"cell": {"a": 7.995, "c": 17.034}, "sites": [["Mg", "6c", 0, 0, 0.3324], ["Mg", "18f", 0.0019, 0.3376, 0.7836], ["Ag", "18f", 0.0007, 0.3409, 0.9489], ["Sn", "3a", 0, 0, 0]], "relaxed_in": "r²SCAN", "starting_structure": "a calculated one from the Alexandria database"}, "values": {"mean_charges_e": {"Mg": 1.47, "Ag": -1.92, "Sn": -0.21}, "mean_basin_volumes_Å3": {"Mg": 8.1, "Ag": 36.9, "Sn": 28.1}}, "ground_state": {"method": "r²SCAN", "program": "our DFT code", "energy_above_hull_meV_per_atom": 115, "magnetic_order": "none"}, "run_times": {"this_property": ["Our DFT code, r²SCAN single point with Bader charges (15 atoms, 324 k-points): 12 s on 16 vCPUs (AMD EPYC)."]}}